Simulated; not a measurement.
{"formula": "C16H10AuN6NaS6", "space_group": "P2_1/c", "property": "relaxed structure and formation energy", "method": {"name": "r²SCAN+rVV10", "program": "dft", "known_error": "On molecular and organic crystals with hydrogen in our tests, none with a Hubbard U, it put 14 formation energies 0.1 eV per atom below their measured enthalpies, and made volumes 5% too small, on average. Its competing phases and elements may have used any of our builds. Put on one zero, their energies agreed within 0.13 meV per atom in nine of ten, but about one magnetic run in fifty ended in another state."}, "notes": ["The values with spin–orbit coupling rest on a further run, with no atom moved. All the others leave it out.", "The hull is built from a list of measured and predicted phases of these elements, in the same method. Most of those were relaxed by a learned potential and then loosely by DFT, which in a few left the potential's cell as it was.", "In our tests the cohesive energies of 22 transition metals missed by 0.4 eV per atom on average, and a compound carries its elements' errors in proportion.", "The formation energy leaves out zero-point energy, which matters with so much hydrogen.", "An organic compound can lie far above the hull and still keep, since its bonds change only over high barriers.", "The groups are judged by their atoms' distances, and leave out bonds to metals.", "A label such as C1 counts that element's sites, in the structure's order.", "Our list of phases has no other structure of this formula, so none was compared.", "The gap in r²SCAN+rVV10 is typically 20 to 30% too narrow, by our tests."], "structure": {"cell": {"a": 12.93, "b": 10.152, "c": 8.296, "beta": 104.72}, "sites": [["Na", "2a", 0, 0, 0], ["Au", "2d", 0.5, 0, 0.5], ["C", "4e", 0.1082, 0.0677, 0.6538], ["C", "4e", 0.1102, 0.1904, 0.5681], ["C", "4e", 0.1915, 0.5235, 0.1658], ["C", "4e", 0.1949, 0.2212, 0.4979], ["C", "4e", 0.2758, 0.5552, 0.5819], ["C", "4e", 0.274, 0.0075, 0.5939], ["C", "4e", 0.2766, 0.1314, 0.5116], ["C", "4e", 0.3827, 0.5445, 0.5605], ["N", "4e", 0.022, 0.0558, 0.7165], ["N", "4e", 0.0253, 0.2327, 0.0673], ["N", "4e", 0.1891, 0.561, 0.5947], ["H", "4e", 0.1903, 0.6174, 0.2274], ["H", "4e", 0.197, 0.1849, 0.937], ["H", "4e", 0.3856, 0.5858, 0.4398], ["H", "4e", 0.406, 0.0593, 0.0663], ["H", "4e", 0.4387, 0.5984, 0.6593], ["S", "4e", 0.0482, 0.6885, 0.8345], ["S", "4e", 0.3736, 0.6106, 0.1031], ["S", "4e", 0.3827, 0.1751, 0.4272]], "relaxed_in": "r²SCAN+rVV10", "before_relaxation": {"source": "a measured one from the Crystallography Open Database", "space_group": "P2_1/c", "cell": {"a": 12.98, "b": 10.179, "c": 8.448, "beta": 102.98}, "sites": [["Na", "2a", 0, 0, 0], ["Au", "2d", 0.5, 0, 0.5], ["C", "4e", 0.1079, 0.0681, 0.6523], ["C", "4e", 0.1099, 0.1883, 0.5653], ["C", "4e", 0.1915, 0.5222, 0.1656], ["C", "4e", 0.1956, 0.2181, 0.4942], ["C", "4e", 0.2733, 0.5546, 0.5788], ["C", "4e", 0.2745, 0.0081, 0.5947], ["C", "4e", 0.2765, 0.1303, 0.5103], ["C", "4e", 0.3817, 0.5441, 0.5609], ["N", "4e", 0.0219, 0.0563, 0.7162], ["N", "4e", 0.0254, 0.2347, 0.0642], ["N", "4e", 0.1872, 0.5605, 0.5877], ["H", "4e", 0.1908, 0.6009, 0.2212], ["H", "4e", 0.1969, 0.2038, 0.9376], ["H", "4e", 0.3875, 0.5829, 0.4597], ["H", "4e", 0.4016, 0.0468, 0.0624], ["H", "4e", 0.4278, 0.5893, 0.6489], ["S", "4e", 0.0484, 0.6877, 0.8359], ["S", "4e", 0.3759, 0.6081, 0.1082], ["S", "4e", 0.3839, 0.1721, 0.4248]]}}, "values": {"formation_energy_eV_per_atom": 0.02, "energy_above_hull_meV_per_atom": 224, "cohesive_energy_eV_per_atom": 4.95, "band_gap_eV": 1.58, "gap_is_direct": true, "least_direct_gap_eV": 1.58, "density_g_per_cm3": 2.2, "volume_Å3_per_atom": 13.17, "magnetic_order": "none", "formation_energy_with_spin_orbit_eV_per_atom": 0.019, "band_gap_with_spin_orbit_eV": 1.58, "least_direct_gap_with_spin_orbit_eV": 1.58, "covalent_groups_of_non_metals_per_formula_unit": {"C6H2N2S3": 2, "C2H3N": 2}, "dimensions_of_bonding": 3, "is_polar": false, "nearest_neighbours_Å": {"C–H": 1.08, "C–N": 1.15, "C–C": 1.38, "N–S": 1.61, "C–S": 1.75, "Au–S": 2.32, "Na–N": 2.43}, "neighbours": {"Na": "6 N (2 at 2.43, 2 at 2.45 and 2 at 2.50 Å) [NaN₆ octahedron, angles 84 to 96°]", "Au": "4 S at 2.32 Å [AuS₄ square]", "C1 and C2": "1 N at 1.34 to 1.35 Å and 2 C at 1.40 to 1.44 Å", "C3 and C4": "1 H at 1.08 Å and 2 C at 1.38 to 1.40 Å (C–C–C 119°)", "C5": "1 N at 1.15 Å and 1 C at 1.44 Å (N–C–C 178°)", "C6 and C7": "2 C at 1.38 to 1.44 Å (121° apart) and 1 S at 1.75 Å", "C8": "3 H at 1.09 Å and 1 C at 1.44 Å", "N1 and N2": "1 C at 1.34 to 1.35 Å, 1 S at 1.61 to 1.62 Å (C–N–S 107°) and 1 Na at 2.43 to 2.50 Å", "N3": "1 C at 1.15 Å and 1 Na at 2.45 Å", "H1, H2, H3, H4 and H5": "1 C at 1.08 to 1.09 Å", "S1": "2 N at 1.61 and 1.62 Å (100° apart)", "S2 and S3": "1 C at 1.75 Å and 1 Au at 2.32 Å (C–S–Au 103°)"}, "lowest_mixture_of_other_formulas": [{"formula": "C", "share_of_atoms": 0.355}, {"formula": "(NH4)2S5", "space_group": "P2_1/c", "share_of_atoms": 0.3, "formation_energy_eV_per_atom": -0.3, "structure_is_from": "the Materials Project"}, {"formula": "C3H6N6", "space_group": "P2_1/c", "share_of_atoms": 0.225, "formation_energy_eV_per_atom": -0.23}, {"formula": "NaAuS2", "space_group": "P2_1/c", "share_of_atoms": 0.1, "formation_energy_eV_per_atom": -0.612, "structure_is_by_analogy": true}, {"formula": "N2", "space_group": "P4_2/mnm", "share_of_atoms": 0.02, "formation_energy_eV_per_atom": -0.047, "structure_is_from": "the Materials Project"}], "energy_above_that_mixture_meV_per_atom": 224}, "measured": ["Measured at 100 K: a = 12.980 Å, b = 10.179 Å, c = 8.448 Å and β = 102.98° (Bolligarla and Das, CrystEngComm, 2010; COD 7212741). The relaxed volume is 3.2% smaller. In the measured cell, the relaxed fractional coordinates put every atom but H within 0.06 Å of its measured place, and every H within 0.20 Å. A measured place of H is often rough, above all where it was found with X-rays, which hardly see H and put it too near the atom that it is bonded to."], "notes_on_the_results": {"notes": ["DFT reaches this structure both by itself and after a learned potential has taken the relaxation's first steps. No distortion of lower symmetry was looked for, except any that an order of spins or orbitals brings, so the crystal may be unstable against one.", "The formation energy is relative to bcc Na, fcc Au, graphite, N₂ molecules, H₂ molecules and orthorhombic S₈.", "No moments survive from a start with parallel spins.", "The band gap is direct, at the zone-boundary point k = (0.5, 0, 0). Here k is in the reciprocal axes of the conventional cell."]}, "run_times": {"relaxation_and_ground_state": ["The learned potential PET-MAD, first guess at the structure, which DFT may not use (80 atoms): 35 s on 4 vCPUs (AMD EPYC).", "r²SCAN+rVV10 single point, 4 runs (80 atoms): from 13 s (6 k-points) to 28 s (40 k-points) on 16 vCPUs (AMD EPYC), summing to 90 s.", "r²SCAN+rVV10 relaxation, 3 runs (80 atoms): from 14 s (12 k-points, 2 steps) to 47 s (12 k-points, 11 steps) on 16 vCPUs (AMD EPYC), summing to 85 s.", "r²SCAN+rVV10 single point with band energies, 2 runs (80 atoms, 12 k-points): 15 s (bands at 5 k-points) and 34 s (bands at 49 k-points) on 16 vCPUs (AMD EPYC).", "r²SCAN+rVV10+SOC single point with band energies (80 atoms, 6 k-points, bands at 11 k-points): 45 s on 16 vCPUs (AMD EPYC).", "Together these used 74 vCPU-minutes."]}}